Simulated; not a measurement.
{"property": "capture of carriers at a defect's level", "host": "hafnon, HfSiO₄", "formula": "HfSiO4", "space_group": "I4_1/amd", "defect": "F on a site of O", "symbol": "F_O", "level": "(0/-1)", "series": ["Capture at the levels of F_O in hafnon, HfSiO₄", "Capture at the (0/-1) level of F_O in hafnon, HfSiO₄, alone and with a neighbouring defect", "Capture at the (0/-1) level of defects on a site of O in hafnon, HfSiO₄", "Capture at the (0/-1) level of F on an anion's site, in several hosts"], "method": "Every value is calculated by DFT, and not measured, in our plane-wave PAW DFT code. Each is under its method's name: the screened hybrid HSE06; DD-r²SCAN, which is r²SCAN with a share of 1/ε∞ = 0.269 of unscreened exact exchange; the middle-range hybrid HISS; or plain r²SCAN, whose gap is too narrow. The cell has 180 sites, on r²SCAN's lattice, with one mean-value k-point and smooth cutoffs centred on 510 eV (HSE06 and HISS) and 570 eV (DD-r²SCAN and r²SCAN). Each charge's start came from a search of many sites, shapes and spins in r²SCAN and HSE06, on an earlier build. HSE06 relaxed those starts. To find two states that a downhill path joins, one charge's structure is then given the other charge and relaxed. Each method relaxed both states at those spins, and followed each along the line through the minima, with closed shells kept unpolarised. Lower electronic states were searched for at both minima's structures, and not at the other points. The points take a looser SCF tolerance than the default, which moved a test's energy by under 0.2 meV. Where the carrier leaves its orbital on the defect, the difference of the two curves is extended as a straight line. Levels have Kumagai and Oba's correction (Phys. Rev. B 89, 195205), and count from that method's own band edges. The ions beyond the cell are added, as a second vibration that a point charge displaces, to the relaxation energies, Huang–Rhys factors, light, barriers and cross-sections. Cross-sections follow Alkauskas, Yan and Van de Walle (Phys. Rev. B 90, 075202), on each method's anharmonic curves. All take HSE06's electron–phonon coupling with the bands within 26 meV of the edge, uncorrected for the cell's charge, and a point charge's Sommerfeld factor at HSE06's harmonic mean mass. That analysis is by our own code. There is no spin–orbit coupling, dispersion term, vibrational entropy or narrowing of the gap by vibrations.", "lab_check": {"result": "This kind missed most of the marks that were set before it was compared with measurements. Only its levels passed. The figures are HSE06's, mostly for Si, Ge and GaN, and no gate oxide or silicon nitride was checked.", "levels": "Passed in HSE06 and DD-r²SCAN, and missed in the other two. 55 of 57 were found, and missed by 0.13 eV on average (10% of the gap), and by up to 0.67. DD-r²SCAN's missed by 0.13, HISS's by 0.18 and r²SCAN's by 0.28. Differences within a host missed by 0.14 eV, which is 90% of their mean size, though those over 0.2 eV had the right sign in 93% of pairs. The only three in oxides (Ga₂O₃ and ZnO) were all about 0.4 eV too shallow (34 to 71% of their depth). HSE06's gaps of GaN and AlN are 8% too narrow, and the other hybrids' 5 to 16% too wide. Oxides' gaps may be further off.", "relaxation_energies": "Missed. 20 were too large by 0.17 eV on average (53% of the measured mean), as an offset and not a factor, and the other hybrids' were larger still. In GaN about 0.07 eV of that comes from how the measured ones are defined. Changes within a host were good to 28%, and those over 0.1 eV had the right sign in 96% of pairs. Ten phonon energies were 37% too low, largely as they leave out the ions beyond the cell.", "light": "Missed. All 16 energies were too low, by 0.45 eV on average (17%; DD-r²SCAN's missed by 12% and HISS's by 11%) and by up to 1.3 in ZnO, though changes over 0.2 eV within a host all had the right sign. Ten widths in GaN were within 11% on average, but their order was unreliable.", "cross_sections": "Missed badly. 30 of 44 got a value. The 16 that release under three times their relaxation energy were off by a median factor of 10, and by up to 10⁵. The other 14 were off by a median factor of about 6,000, and by up to 10¹⁰ or more, nearly all too low, as were all 7 at attractive centres.", "barriers": "Missed. The cross-sections' own had a value for only 11, which missed by 0.02 eV on average, or as much as their size. Of the 16 classical barriers on the curves, 8 were under 0.1 eV, and the rest were 0.12 to 2.3 eV. So a high barrier or a small cross-section here doesn't show that the real capture is slow."}, "known_error": "A random sample, of 69 levels of 25 defects, was repeated in HSE06 in a cell about twice as large, at one k-point. In gaps over 2 eV the levels moved by 0.3% of the gap on average, the relaxation energies by 1.5% of their mean and the barriers by 5% of theirs. In narrower gaps those were 1.3%, 7% and 27%, the last mostly in a few cases. Cross-sections typically moved under twofold, but at worst by over 10⁵ (in Ge). By the later, fuller set of those repeats, about one in nine distances between the minima, and one in seven Huang–Rhys factors, moved by 10% or more. Searching 26 crossings in all coordinates changed their barriers by about 20% of their mean, and lowered 5 by over 0.1 eV. In a small cell, VASP's HSE06 repeated 172 sums of the two relaxation energies to 0.3% of their mean in the wider gaps, and to 0.5% in the narrower. In one more it ended in another electronic state, and was 55% higher. A barrier that rests on an extended curve is rough. Searching 61 defects again, with three times the random moves, found a lower state at 7 of their 183 stable charges (4%).", "definitions": "Q is the mass-weighted distance along the straight line from the higher charge's minimum (x = 0) to the lower's (x = 1). A charge's relaxation energy is its energy at the other's structure above its own minimum. Its phonon energy is from the cell's curvature along Q about that minimum, and its Huang–Rhys factor counts the phonons in its relaxation. A barrier on the curves is the least classical energy at which the two states meet, with the carrier at its band's edge. Tunnelling or a crossing off the line can make a real activation energy far lower, and a repulsive centre's field adds to it. Marcus's is (released − λ)²/4λ, for the mean relaxation energy λ, where the two are within twofold. A capture is inverted if it releases more than the final charge's relaxation energy. Light's energies are vertical ones, between the level and that band's edge. They're given where they lie in the gap and both charges keep the carrier on the defect, and don't show that it glows. A width is at half height, for a Gaussian. It takes one vibration along the line for all those in the cell, and so is narrower than they would give wherever soft and stiff ones both take part. A cross-section is for direct capture by many phonons alone, into one final structure, and is the coefficient over √(3kT/m), with the density-of-states mass. It leaves out capture through excited or hydrogen-like states, other vibrations, Auger capture and light, so a real one can be far larger. The carrier is taken to be in its band, though many oxides trap holes by themselves. A host's atom between the sites, with an empty site beside it, has sometimes just swung aside by about 1 Å, with its bonds whole. A small v is a vacancy.", "band_gap_eV": {"HSE06": 7.24, "DD-r²SCAN": 8.59, "HISS": 8.21, "r²SCAN": 5.99}, "level_above_valence_band_eV": {"HSE06": 4.74, "DD-r²SCAN": 5.7, "HISS": 5.55, "r²SCAN": 3.99}, "distance_between_the_minima_u½Å": {"HSE06": 2.48, "DD-r²SCAN": 2.5, "HISS": 2.51, "r²SCAN": 2.49}, "longest_move_of_an_atom_Å": {"HSE06": 0.18, "DD-r²SCAN": 0.18, "HISS": 0.19, "r²SCAN": 0.18}, "part_of_each_relaxation_energy_from_ions_beyond_the_cell_eV": 0.31, "states": [{"charge": 0, "net_spin_μB": 1, "structure_in_HSE06": "One F lies on a 3-fold site of O, with 2 Hf at 2.09 to 2.24 Å, 2 O at 2.40 to 2.47 Å and 1 Si at 2.55 Å. Of the host's other atoms, these have drawn together: Si–Si from 3.61 to 2.66 Å.", "relaxation_energy_eV": {"HSE06": 1.84, "DD-r²SCAN": 1.98, "HISS": 2.03, "r²SCAN": 1.78}, "phonon_energy_meV": {"HSE06": 43, "DD-r²SCAN": 44, "HISS": 44, "r²SCAN": 41}, "Huang_Rhys_factor": {"HSE06": 39.0, "DD-r²SCAN": 41.0, "HISS": 42.0, "r²SCAN": 39.0}}, {"charge": -1, "net_spin_μB": 0, "structure_in_HSE06": "One Si lies between the sites, with 3 O at 1.64 to 1.66 Å and 1 Si at 2.31 Å. One F lies on a 3-fold site of O, with 2 Hf at 2.06 to 2.23 Å and 2 O at 2.39 to 2.48 Å. A 4-fold site of Si is empty, 1.04 Å from the Si and 1.75 Å from the F. Those two atoms are 2.75 Å apart.", "relaxation_energy_eV": {"HSE06": 1.91, "DD-r²SCAN": 2.03, "HISS": 2.12, "r²SCAN": 1.78}, "phonon_energy_meV": {"HSE06": 55, "DD-r²SCAN": 56, "HISS": 57, "r²SCAN": 54}, "Huang_Rhys_factor": {"HSE06": 33.0, "DD-r²SCAN": 34.0, "HISS": 35.0, "r²SCAN": 31.0}}], "electron_capture": {"reaction": "F_O(0) + e⁻ → F_O(-1)", "centre": "neutral", "energy_released_eV": {"HSE06": 2.5, "DD-r²SCAN": 2.89, "HISS": 2.66, "r²SCAN": 2.01}, "barrier_on_the_curves_eV": {"HSE06": 0.06, "HISS": 0.05, "r²SCAN": 0.01}, "Marcus's_barrier_eV": {"HSE06": 0.05, "DD-r²SCAN": 0.1, "HISS": 0.04, "r²SCAN": 0.01}, "emitted_light_eV": {"HSE06": 0.59, "DD-r²SCAN": 0.86, "HISS": 0.54, "r²SCAN": 0.23}, "absorbed_light_that_frees_the_carrier_eV": {"HSE06": 4.35, "DD-r²SCAN": 4.87, "HISS": 4.69, "r²SCAN": 3.79}, "doubts_on_the_cross_section": "A value over 7.0e-15 cm² passes what s-wave scattering allows at 300 K, so it only shows that the capture is very fast.", "direct_multiphonon_cross_section_at_300_K_cm²": {"HSE06": 2.1e-15, "DD-r²SCAN": 4.7e-16, "HISS": 3e-15, "r²SCAN": 7.6e-15}, "its_range_among_the_hybrids_in_decades": 0.8, "in_HSE06": {"coupling_eV_per_u½Å": 0.017, "coupling_taken_at": "F_O(-1)", "Sommerfeld_factor_at_300_K": 1.0, "coefficient_at_300_K_cm³_per_s": 9.8e-09, "cross_section_cm²": {"150 K": 2.2e-15, "450 K": 2.2e-15}, "its_activation_energy_near_300_K_eV": 0.0}}, "hole_capture": {"reaction": "F_O(-1) + h⁺ → F_O(0)", "centre": "attractive", "energy_released_eV": {"HSE06": 4.74, "DD-r²SCAN": 5.7, "HISS": 5.55, "r²SCAN": 3.99}, "barrier_on_the_curves_eV": {"DD-r²SCAN": "over 2.5", "HISS": "over 2.5"}, "Marcus's_barrier_eV": {"HSE06": 1.09, "DD-r²SCAN": 1.7, "HISS": 1.46, "r²SCAN": 0.68}, "emitted_light_eV": {"HSE06": 2.9, "DD-r²SCAN": 3.72, "HISS": 3.52, "r²SCAN": 2.2}, "its_width_at_0_K_eV": {"HSE06": 0.73, "DD-r²SCAN": 0.76, "HISS": 0.78, "r²SCAN": 0.71}, "absorbed_light_that_frees_the_carrier_eV": {"HSE06": 6.65, "DD-r²SCAN": 7.73, "HISS": 7.66, "r²SCAN": 5.76}, "doubts_on_the_cross_section": "The coupling along the line is very weak, as it is where symmetry forbids it, so other vibrations, or a band just past the edge, may carry the capture. An attractive centre often captures much faster through its hydrogen-like states.", "direct_multiphonon_cross_section_at_300_K_cm²": {"HSE06": "under 1e-24", "DD-r²SCAN": "under 1e-24", "HISS": "under 1e-24", "r²SCAN": 7.3e-24}, "in_HSE06": {"coupling_eV_per_u½Å": 0.0007, "coupling_taken_at": "F_O(0)", "Sommerfeld_factor_at_300_K": 21.0}}, "agreement_between_methods": {"the_level_lies": {"in the gap's upper half": "HSE06, DD-r²SCAN, HISS and r²SCAN"}, "the_lower_barrier_on_the_curves_is": {"the electron's": "HSE06, DD-r²SCAN, HISS and r²SCAN"}, "the_electron's_capture_is": {"inverted": "HSE06, DD-r²SCAN, HISS and r²SCAN"}, "the_hole's_capture_is": {"inverted": "HSE06, DD-r²SCAN, HISS and r²SCAN"}, "range_of_λ_among_the_hybrids_as_percent_of_its_mean": 10}, "atoms_in_HSE06": {"orbital_that_takes_the_carrier": "By Löwdin's projections at x = 0.5 and one k-point, which can make like atoms differ, it has 37% on Si1 (mostly p), 14% on Si2 (mostly p), 7% on O5 (mostly p), 7% on O6 (mostly p) and 7% on O7 (mostly p), and 4% on the half of the atoms that is furthest from the defect.", "bonds_and_near_distances_that_change_most_Å_from_0_to_-1": ["Si2–Si1 2.658 → 2.307", "Si2–O9 1.654 → 1.763", "O7–Hf4 2.178 → 2.074", "O4–Hf3 2.284 → 2.350", "O8–Hf3 2.141 → 2.195", "O7–Si2 1.649 → 1.702"], "columns": "atom | place at x = 0, in Å from the defect's middle | move to x = 1, in Å | moments at x = 0 and 1, in μB | Bader charges likewise", "nearest_atoms": ["F1 | 0.00 0.00 0.00 | 0.00 0.03 0.02 | 0.00 0.00 | -0.80 -0.79", "Hf1 | 0.00 2.06 0.35 | 0.00 0.00 0.01 | 0.00 0.00 | 2.86 2.86", "Hf2 | 0.00 -1.27 1.85 | 0.00 -0.01 -0.02 | 0.01 0.00 | 2.87 2.87", "O1 | 0.00 0.82 2.26 | -0.01 0.00 0.01 | 0.00 0.00 | -1.54 -1.54", "O2 | 0.00 -2.47 0.04 | 0.00 0.01 0.00 | 0.06 0.00 | -1.55 -1.54", "Si1 | 0.00 -2.06 -1.51 | 0.00 -0.16 -0.06 | 0.38 0.00 | 2.60 1.91", "O3 | -1.22 -1.31 -2.27 | 0.01 -0.02 -0.02 | 0.05 0.00 | -1.53 -1.52", "O4 | 0.00 -9.05 -6.04 | 0.00 0.00 0.00 | 0.00 0.00 | -1.54 -1.54", "O5 | 1.23 -4.63 -1.55 | 0.03 -0.16 0.02 | 0.07 0.00 | -1.54 -1.51", "O6 | -1.23 -4.63 -1.55 | -0.03 -0.16 0.02 | 0.07 0.00 | -1.54 -1.51", "O7 | 0.00 -3.34 -3.83 | 0.00 0.01 -0.12 | 0.07 0.00 | -1.54 -1.49", "Si2 | 0.00 -4.47 -2.62 | 0.00 0.16 0.08 | 0.13 0.00 | 3.23 3.15", "O8 | 0.00 -9.91 -3.72 | 0.00 0.02 0.00 | 0.00 0.00 | -1.54 -1.55", "Hf3 | 0.00 -7.81 -4.12 | 0.00 0.08 0.03 | 0.00 0.00 | 2.85 2.84", "O9 | 0.00 -5.72 -3.70 | 0.00 0.06 0.02 | 0.00 0.00 | -1.53 -1.49", "Hf4 | 0.00 -4.56 -5.64 | 0.00 0.01 0.01 | 0.01 0.00 | 2.85 2.83"], "about_those_places": "The cell is periodic, and some of these atoms lie nearer to each other, or to the defect's middle, by their images in the next cell than by these places."}, "curves_in_HSE06": {"columns": "x | Q in u½Å | the cell's energy in eV above its own minimum, of F_O(0) | of F_O(-1). Brackets mark a point that the curve leaves out, as one charge's electrons are changing their state there or before it, and a dash one that wasn't obtained.", "points": ["-1.53 | -3.78 | 2.581 | –", "-1.09 | -2.71 | 1.383 | (4.313)", "-0.69 | -1.72 | 0.582 | (3.383)", "-0.32 | -0.78 | 0.127 | 2.433", "0.00 | 0.00 | 0.000 | 1.606", "0.25 | 0.62 | 0.086 | 0.992", "0.50 | 1.24 | 0.357 | 0.479", "0.75 | 1.86 | 0.833 | 0.129", "1.00 | 2.48 | 1.535 | 0.000", "1.27 | 3.13 | 2.551 | 0.165", "1.50 | 3.71 | 3.697 | 0.620", "1.74 | 4.30 | 5.109 | 1.420", "1.97 | 4.89 | 6.809 | 2.623"]}, "host_crystal": {"primitive_cell_Å": ["3.2906 3.2906 2.9854", "-3.2906 -3.2906 2.9854", "3.2906 -3.2906 -2.9854"], "supercell_matrix": [[3, 1, 1], [-1, 0, 2], [-2, -3, -2]], "nearest_image_Å": 13.7, "means_over_directions_in_r²SCAN": {"optical_permittivity": 3.72, "static_permittivity": 11.6, "mean_longitudinal_optical_phonon_meV": 95}, "masses_of_one_band_and_valley_in_HSE06": {"electron": {"density_of_states": 6.1, "harmonic_mean": 2.6}, "hole": {"density_of_states": 3.6, "harmonic_mean": 2.3}}}, "notes_on_the_results": {"notes_with_values_in_HSE06_unless_they_name_another_method": ["F_O(0) is never the lowest charge (a negative U), by at least 0.75 eV: +1 and -1 are equal at 5.48 eV from the valence band's edge."]}, "run_times": ["HSE06 relaxation and search for lower electronic states in our DFT code, 3 runs (180 atoms): 30 to 37 s each on one H100.", "HSE06 in our DFT code: both charges' relaxations, the points of both curves, and the searches for lower electronic states (180 atoms): 243 s on one H100.", "HSE06 relaxation of the perfect supercell, and band edges in the primitive cell, in our DFT code (180 atoms): 23 s on one H200.", "HSE06 electron–phonon couplings with the band edges in our DFT code (180 atoms): 259 s on one H100.", "DD-r²SCAN in our DFT code: both charges' relaxations, the points of both curves, and the searches for lower electronic states (180 atoms): 345 s on one H100.", "DD-r²SCAN relaxation of the perfect supercell, and band edges in the primitive cell, in our DFT code (180 atoms): 20 s on one H100.", "HISS in our DFT code: both charges' relaxations, the points of both curves, and the searches for lower electronic states (180 atoms): 290 s on one H100.", "HISS relaxation of the perfect supercell, and band edges in the primitive cell, in our DFT code (180 atoms): 57 s on one H200.", "r²SCAN in our DFT code: both charges' relaxations, the points of both curves, and the searches for lower electronic states (180 atoms): 1,337 s on 32 vCPUs (AMD EPYC 9755).", "r²SCAN relaxation of the perfect supercell, and band edges in the primitive cell, in our DFT code (180 atoms): 31 s on 32 vCPUs (AMD EPYC 9755)."]}